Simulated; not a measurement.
{"formula": "Np2BrF6", "space_group": "C2/m", "property": "relaxed structure and formation energy", "method": {"name": "r²SCAN+U (U = 1 eV on Np)", "program": "dft", "known_error": "On 18 oxides and halides of Np and Pu in our tests, each left out of the fit of its elements' energies, it missed measured formation enthalpies by 0.04 eV per atom on average, but, partly against estimated enthalpies, it put some halides 0.05 to 0.27 too low."}, "notes": ["A learned potential took the relaxation's first steps, and DFT finished it. No distortion of lower symmetry was looked for, except any that an order of spins or orbitals brings, so the crystal may be unstable against one.", "The values with spin–orbit coupling rest on a further run, with no atom moved and the spins started along c. All the others leave it out.", "The hull is built from a list of measured and predicted phases of these elements, in the same method. Most of those were relaxed by a learned potential and then loosely by DFT, which in a few left the potential's cell as it was.", "The energies of the metals with a U, and of O₂, F₂ and Cl₂, each have a shift that is fitted to measured formation enthalpies.", "In our tests on halides, partly against estimated enthalpies, the method favoured trivalent Np too much, by up to 0.25 eV per atom, which bears on the energy above the hull.", "A label such as F1 counts that element's sites, in the structure's order.", "The formation energy is relative to Np's fitted energy, solid Br₂ and F₂'s fitted energy.", "Our list of phases has no other structure of this formula, so none was compared.", "The moments on neptunium are the spins alone, without the orbital moment, which opposes the spin and is usually as large or larger. The real moments on neptunium, and their order, may be quite different, or they may vanish.", "Neptunium has no stable isotope, so this crystal is radioactive.", "Its two gaps alone don't show whether spin–orbit coupling has inverted the bands.", "The formation energy isn't corrected for spin–orbit coupling.", "In our tests on NpO₂ and PuO₂, the gap in r²SCAN+U was 0.9 to 1.4 eV too narrow (against the measured gaps in McCleskey et al., J. Appl. Phys. 113, 013515, 2013).", "r²SCAN+U can choose the wrong magnetic order, or give one to a crystal that really has none."], "caution": "Some of these results are doubtful; see the notes after them.", "structure": {"cell": {"a": 11.656, "b": 4.112, "c": 7.34, "beta": 124.49}, "sites": [["Np", "4i", 0.296, 0, 0.2931], ["Br", "2a", 0, 0, 0], ["F", "4i", 0.2064, 0, 0.5399], ["F", "4i", 0.2303, 0, 0.8923], ["F", "4i", 0.4953, 0, 0.6585]], "relaxed_in": "r²SCAN+U (U = 1 eV on Np)", "before_relaxation": {"source": "a calculated one from the Alexandria database", "space_group": "Immm", "cell": {"a": 4.11, "b": 7.463, "c": 9.615}, "sites": [["Np", "4i", 0, 0, 0.2963], ["Br", "2a", 0, 0, 0], ["F", "4h", 0, 0.1609, 0.5], ["F", "8l", 0, 0.3358, 0.2174]]}}, "values": {"formation_energy_eV_per_atom": -3.68, "energy_above_hull_meV_per_atom": 61, "band_gap_eV": 0.1, "gap_is_direct": false, "least_direct_gap_eV": 0.18, "density_g_per_cm3": 7.65, "volume_Å3_per_atom": 16.11, "magnetic_order": "ferromagnetic", "kind_of_order_is_decided_in_this_method": false, "net_moment_μB_per_formula_unit": 7.0, "band_gap_with_spin_orbit_eV": 0.06, "dimensions_of_bonding": 3, "is_polar": false, "nearest_neighbours_Å": {"Np–F": 2.25, "Np–Br": 2.85}, "neighbours": {"Np": "8 F at 2.25 to 2.59 Å and 1 Br at 2.85 Å", "Br": "2 Np at 2.85 Å (180° apart)", "F1": "3 Np (2 at 2.40 and 1 at 2.55 Å)", "F2": "3 Np (2 at 2.39 and 1 at 2.59 Å)", "F3": "2 Np at 2.25 and 2.35 Å (117° apart)"}, "shortest_distances_of_other_pairs_Å": {"Np–Np": 3.93}, "lowest_mixture_of_other_formulas": [{"formula": "NpF3", "space_group": "P6_3cm", "share_of_atoms": 0.889, "formation_energy_eV_per_atom": -4.209, "structure_is_by_analogy": true}, {"formula": "Br2", "share_of_atoms": 0.111}], "energy_above_that_mixture_meV_per_atom": 61}, "notes_on_the_results": {"notes": ["The crystal's relaxation began in space group Immm with 9 atoms in the primitive cell, and didn't keep that symmetry.", "Through its 1 Br and 8 F, Np shares edges with 7 Np, and a corner with 1 Np.", "The magnetic order is undecided, since the lowest states are too close to rank with confidence.", "Occupations of the f shells' natural orbitals, out of 1 for each spin, with U = 1 eV on Np: Np, majority 1.00 × 2, 0.99, 0.57, 0.06, 0.04, 0.03 and minority 0.05, 0.04, 0.03 × 2, 0.02 × 2, 0.01. These 5f orbitals are found without spin–orbit coupling, which would mix them, so the real states are combinations of them.", "The electrons with a U may settle in several states, and this is the lowest that a search found in this cell. The orbitals with a U have less symmetry than the starting structure, and the atoms were free to follow. An order of f orbitals can distort a crystal far more here than it really does.", "The band gap is indirect, from Γ to a point near k = (0, 0.55, 0). Both edges of the gap belong to the majority spin. The least direct gap within one spin lies at a point near k = (1, 0.4, 0). Here k is in the reciprocal axes of the conventional cell."]}, "run_times": {"relaxation_and_ground_state": ["The learned potential PET-OMat, first guess at the structure, which DFT may not use (9 atoms): 7 s on 4 vCPUs (AMD EPYC).", "r²SCAN+U single point, 17 runs (spin-polarised): from 31 s (9 atoms, 45 k-points, light settings) to 6.6 min (18 atoms, 48 k-points, light settings) on 4 vCPUs (Intel Xeon), summing to 30 min.", "r²SCAN+U single point, 11 runs (spin-polarised): from 29 s (18 atoms, 50 k-points, light settings) to 5.0 min (36 atoms, 32 k-points, light settings) on 16 vCPUs (Intel Xeon), summing to 18 min.", "r²SCAN+U search for the lowest filling of the orbitals, 3 runs (9 atoms, 24 k-points, spin-polarised, light settings): 39 s to 4.0 min each on 4 vCPUs (Intel Xeon), summing to 5.3 min.", "r²SCAN+U relaxation, 2 runs (9 atoms, 135 k-points, spin-polarised): 50 s (4 steps) and 1.9 min (10 steps) on 16 vCPUs (Intel Xeon).", "r²SCAN+U single point with band energies, 2 runs (9 atoms, 288 k-points, spin-polarised): 43 s (bands at 26 k-points) and 48 s (bands at 274 k-points) on 16 vCPUs (Intel Xeon).", "r²SCAN+U single point with band energies (9 atoms, 100 k-points, bands at 20 k-points, spin-polarised): 80 s on 4 vCPUs (Intel Xeon).", "r²SCAN+U+SOC single point with band energies, 2 runs (9 atoms, 100 k-points): 2.4 min (bands at 20 k-points) and 4.0 min (with a search for the band edges over many further k-points) on 16 vCPUs (Intel Xeon).", "Together these used 10 vCPU-hours."]}}